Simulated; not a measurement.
{"formula": "TiP4O12", "space_group": "Pbcn", "property": "spin–orbit splittings at the band edges", "method": {"name": "r²SCAN with spin–orbit coupling", "program": "dft", "known_error": "In our tests on 11 semiconductors with no atom heavier than tellurium, r²SCAN's split-off energies were typically 5% under the measured ones (in Carrier and Wei, arXiv:cond-mat/0403409), while its gaps are usually too narrow, and its spin splittings have had only one test against measurement (Sakano et al., arXiv:1205.3005)."}, "notes": ["The bands, and so the gap, were made self-consistent with spin–orbit coupling, with no atom moved.", "The crystal has an inversion, which with time reversal keeps every level twofold, so no band's spins are split.", "Coordinates of k are in the reciprocal axes of the conventional cell.", "The remaining notes are on the crystal's structure and ground state.", "In a wide-gap oxide of Ti, V, Nb, Ta, Mo or W, the gap in r²SCAN is typically 0 to 15% below the measured edge of absorption, by our tests."], "values": {"r²SCAN_gap_without_the_coupling_eV": 3.32, "r²SCAN_gap_with_the_coupling_eV": 3.31, "valence_top_at": "near k = (0, 0, 0.25)", "conduction_bottom_at": "Γ", "valence_spin_splitting_meV": 0, "valence_spin_splitting_coefficient_α_eV_Å": 0, "conduction_spin_splitting_meV": 0, "conduction_spin_splitting_coefficient_α_eV_Å": 0}, "structure": {"cell": {"a": 13.041, "b": 7.977, "c": 9.082}, "sites": [["Ti", "4c", 0, 0.1642, 0.25], ["P", "8d", 0.1507, 0.3275, 0.0039], ["P", "8d", 0.1454, 0.0407, 0.5183], ["O", "8d", 0.0669, 0.0231, 0.6379], ["O", "8d", 0.0736, 0.3123, 0.1299], ["O", "8d", 0.1141, 0.1474, 0.3894], ["O", "8d", 0.1291, 0.4309, 0.8765], ["O", "8d", 0.1778, 0.137, 0.9582], ["O", "8d", 0.2448, 0.119, 0.5883]], "relaxed_in": "r²SCAN", "starting_structure": "a calculated one from the Materials Project"}, "ground_state": {"method": "r²SCAN", "program": "dft", "energy_above_hull_meV_per_atom": 18, "magnetic_order": "none"}, "notes_on_the_results": {"notes": ["Without the coupling, neither edge is a threefold level that lies clear of the other bands, so no split-off energy is given."]}, "run_times": {"this_property": ["r²SCAN+SOC single point with band energies (68 atoms, 12 k-points, with a search for the band edges over many further k-points): 54 s on 16 vCPUs (AMD EPYC)."]}}